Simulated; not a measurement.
{"series": "On amorphous HfF₄, one Hf atom takes 2 of an anionic ligand in exchange for the surface's halide", "what_changes": "the ligand", "about": "These values are gathered from the members' own records, and the series may have further members that aren't given here. A pair of members is compared in the methods that have both. The methods disagree on it if two put it in opposite orders, each by more than any stated margin, and it's otherwise too close to tell if one is within that margin. Signs are counted likewise. A percentage is null where the mean size is within the margin. Agreement between methods doesn't show that they're right.", "quantities": [{"quantity": "the energy to take up the last ligand from its acid, in eV", "methods_and_checks": ["A model of a step in thermal atomic layer etching. Materials and reagents are varied systematically, so this pair needn't be a known or workable etch. Each value is the energy of its equation's right side less the left, so a large positive one is a very unfavourable step. What isn't in square brackets is a gas. Each gas is the one written molecule, though some would condense or form dimers, as those of Al and Ga do strongly. Plane-wave PAW DFT, with no zero-point terms. Learned potentials proposed the structures, r²SCAN+rVV10 converged them, and any other method is a single point on those. RPBE has no dispersion term, so can put a state that dispersion binds, as it does a large adsorbed molecule, far too high. This sort missed our check against the temperatures at which chlorosilanes and TiCl₄ begin to etch fluoride powders, which tests only an order. Over 17 cases, the energy of an atom's whole removal from one flat face in r²SCAN+rVV10 put 28 of 38 like pairs (74%) in the measured order, where the mark was 75% and chance gives 50%. Those cases rest on seven slabs, and no other ligand or sort of surface was tested. With two or more ligands on the atom, one search alone can miss a far lower form. "], "members": [{"member": "Br", "note": "[Hf with 1 Br] + HBr → [Hf with 2 Br] + HF. Its own record lists a doubt.", "r²SCAN+rVV10": 0.27, "HSE06-D3(BJ)": 0.13, "rev-vdW-DF2": 0.3, "RPBE": 0.5, "ωB97M-V": 0.25}, {"member": "CH₃", "note": "[Hf with 1 CH₃] + CH₄ → [Hf with 2 CH₃] + HF. With 2 CH₃, a form with a ligand on a neighbouring atom may lie lower. Its own record lists a doubt.", "r²SCAN+rVV10": 2.47, "HSE06-D3(BJ)": 2.25, "rev-vdW-DF2": 2.33, "RPBE": 2.26, "ωB97M-V": 2.4}, {"member": "Cl", "note": "[Hf with 1 Cl] + HCl → [Hf with 2 Cl] + HF. Its own record lists a doubt.", "r²SCAN+rVV10": 0.25, "HSE06-D3(BJ)": 0.15, "rev-vdW-DF2": 0.26, "RPBE": 0.41, "ωB97M-V": 0.23}, {"member": "C₂H₅", "note": "[Hf with 1 C₂H₅] + C₂H₆ → [Hf with 2 C₂H₅] + HF. With 2 C₂H₅, a form with a ligand on a neighbouring atom may lie lower. Its own record lists a doubt.", "r²SCAN+rVV10": 2.49, "HSE06-D3(BJ)": 2.28, "rev-vdW-DF2": 2.36, "ωB97M-V": 2.41}, {"member": "H", "note": "[Hf with 1 H] + H₂ → [Hf with 2 H] + HF. With 1 H, 1 H lies under the surface, and no way there was calculated. So that state's energy isn't that of binding on top. With 2 H, a form with a ligand on a neighbouring atom may lie lower. With 2 H, 1 H lies under the surface, and no way there was calculated. So that state's energy isn't that of binding on top. Its own record lists a doubt.", "r²SCAN+rVV10": 2.29, "HSE06-D3(BJ)": 2.01, "rev-vdW-DF2": 2.1, "RPBE": 1.86, "ωB97M-V": 2.19}, {"member": "HCOO", "note": "[Hf with 1 HCOO] + HCOOH → [Hf with 2 HCOO] + HF. Its own record lists a doubt.", "r²SCAN+rVV10": -0.33, "HSE06-D3(BJ)": -0.33, "rev-vdW-DF2": -0.25, "RPBE": 0.24, "ωB97M-V": -0.43}, {"member": "I", "note": "[Hf with 1 I] + HI → [Hf with 2 I] + HF. Its own record lists a doubt.", "r²SCAN+rVV10": 0.45, "HSE06-D3(BJ)": 0.25, "rev-vdW-DF2": 0.49, "RPBE": 0.77, "ωB97M-V": 0.43}, {"member": "Me₂amd", "note": "[Hf with 1 Me₂amd] + H(Me₂amd) → [Hf with 2 Me₂amd] + HF. Me₂amd is N,N'-dimethylacetamidinate. By a learned potential, the surface with 2 Me₂amd on its Hf atom and 2 F fewer is metastable by about 0.6 eV. Its own record lists a doubt.", "r²SCAN+rVV10": 0.63, "HSE06-D3(BJ)": 0.65, "rev-vdW-DF2": 0.77, "RPBE": 2.27, "ωB97M-V": 0.55}, {"member": "NMe₂", "note": "[Hf with 1 NMe₂] + HNMe₂ → [Hf with 2 NMe₂] + HF. NMe₂ is dimethylamide. Its own record lists a doubt.", "r²SCAN+rVV10": 0.84, "HSE06-D3(BJ)": 0.83, "rev-vdW-DF2": 0.86, "RPBE": 1.6, "ωB97M-V": 0.79}, {"member": "OCH₃", "note": "[Hf with 1 OCH₃] + CH₃OH → [Hf with 2 OCH₃] + HF. Its own record lists a doubt.", "r²SCAN+rVV10": 0.07, "HSE06-D3(BJ)": 0.07, "rev-vdW-DF2": 0.05, "RPBE": 0.41, "ωB97M-V": 0.05}, {"member": "acac", "note": "[Hf with 1 acac] + Hacac → [Hf with 2 acac] + HF. acac is acetylacetonate. Its own record lists a doubt.", "r²SCAN+rVV10": -0.29, "HSE06-D3(BJ)": -0.22, "rev-vdW-DF2": -0.08, "RPBE": 1.3, "ωB97M-V": -0.5}, {"member": "hfac", "note": "[Hf with 1 hfac] + Hhfac → [Hf with 2 hfac] + HF. hfac is hexafluoroacetylacetonate. By a learned potential, the surface with 2 hfac on its Hf atom and 2 F fewer is metastable by about 0.2 eV. Its own record lists a doubt.", "r²SCAN+rVV10": -0.33, "HSE06-D3(BJ)": 0.04, "rev-vdW-DF2": 0.07, "RPBE": 1.8, "ωB97M-V": -0.44}]}, {"quantity": "the energy for the atom to leave with its ligands, in eV", "methods_and_checks": ["A model of a step in thermal atomic layer etching. Materials and reagents are varied systematically, so this pair needn't be a known or workable etch. Each value is the energy of its equation's right side less the left, so a large positive one is a very unfavourable step. What isn't in square brackets is a gas. Each gas is the one written molecule, though some would condense or form dimers, as those of Al and Ga do strongly. Plane-wave PAW DFT, with no zero-point terms. Learned potentials proposed the structures, r²SCAN+rVV10 converged them, and any other method is a single point on those. RPBE has no dispersion term, so can put a state that dispersion binds, as it does a large adsorbed molecule, far too high. This sort missed our check against the temperatures at which chlorosilanes and TiCl₄ begin to etch fluoride powders, which tests only an order. Over 17 cases, the energy of an atom's whole removal from one flat face in r²SCAN+rVV10 put 28 of 38 like pairs (74%) in the measured order, where the mark was 75% and chance gives 50%. Those cases rest on seven slabs, and no other ligand or sort of surface was tested. With two or more ligands on the atom, one search alone can miss a far lower form. "], "members": [{"member": "Br", "note": "[Hf with 2 Br] → [vacancy] + HfF₂Br₂. Its own record lists a doubt.", "r²SCAN+rVV10": 2.92, "HSE06-D3(BJ)": 2.75, "rev-vdW-DF2": 2.15, "ωB97M-V": 3.01}, {"member": "CH₃", "note": "[Hf with 2 CH₃] → [vacancy] + HfF₂(CH₃)₂. With 2 CH₃, a form with a ligand on a neighbouring atom may lie lower. Its own record lists a doubt.", "r²SCAN+rVV10": 2.86, "HSE06-D3(BJ)": 2.7, "rev-vdW-DF2": 2.17, "ωB97M-V": 2.94}, {"member": "Cl", "note": "[Hf with 2 Cl] → [vacancy] + HfF₂Cl₂. Its own record lists a doubt.", "r²SCAN+rVV10": 2.93, "HSE06-D3(BJ)": 2.73, "rev-vdW-DF2": 2.17, "RPBE": 0.4, "ωB97M-V": 3.02}, {"member": "C₂H₅", "note": "[Hf with 2 C₂H₅] → [vacancy] + HfF₂(C₂H₅)₂. With 2 C₂H₅, a form with a ligand on a neighbouring atom may lie lower. Its own record lists a doubt.", "r²SCAN+rVV10": 3.12, "HSE06-D3(BJ)": 2.91, "rev-vdW-DF2": 2.33, "ωB97M-V": 3.18}, {"member": "H", "note": "[Hf with 2 H] → [vacancy] + HfH₂F₂. With 2 H, a form with a ligand on a neighbouring atom may lie lower. With 2 H, 1 H lies under the surface, and no way there was calculated. So that state's energy isn't that of binding on top. Its own record lists a doubt.", "r²SCAN+rVV10": 3.23, "HSE06-D3(BJ)": 3.13, "rev-vdW-DF2": 2.69, "RPBE": 1.48, "ωB97M-V": 3.15}, {"member": "HCOO", "note": "[Hf with 2 HCOO] → [vacancy] + HfF₂(HCOO)₂. Its own record lists a doubt.", "r²SCAN+rVV10": 3.99, "HSE06-D3(BJ)": 3.72, "rev-vdW-DF2": 3.15, "RPBE": 1.03, "ωB97M-V": 4.11}, {"member": "I", "note": "[Hf with 2 I] → [vacancy] + HfF₂I₂. Its own record lists a doubt.", "r²SCAN+rVV10": 2.88, "HSE06-D3(BJ)": 2.78, "rev-vdW-DF2": 2.1, "RPBE": 0.08, "ωB97M-V": 2.99}, {"member": "Me₂amd", "note": "[Hf with 2 Me₂amd] → [vacancy] + HfF₂(Me₂amd)₂. By a learned potential, the surface with 2 Me₂amd on its Hf atom and 2 F fewer is metastable by about 0.6 eV. Its own record lists a doubt.", "r²SCAN+rVV10": 3.55, "HSE06-D3(BJ)": 3.22, "rev-vdW-DF2": 2.59, "ωB97M-V": 3.61}, {"member": "NMe₂", "note": "[Hf with 2 NMe₂] → [vacancy] + HfF₂(NMe₂)₂. Its own record lists a doubt.", "r²SCAN+rVV10": 3.63, "HSE06-D3(BJ)": 3.31, "rev-vdW-DF2": 2.76, "ωB97M-V": 3.74}, {"member": "OCH₃", "note": "[Hf with 2 OCH₃] → [vacancy] + HfF₂(OCH₃)₂. Its own record lists a doubt.", "r²SCAN+rVV10": 3.71, "HSE06-D3(BJ)": 3.39, "rev-vdW-DF2": 2.92, "ωB97M-V": 3.75}, {"member": "acac", "note": "[Hf with 2 acac] → [vacancy] + HfF₂(acac)₂. Its own record lists a doubt.", "r²SCAN+rVV10": 3.63, "HSE06-D3(BJ)": 3.38, "rev-vdW-DF2": 2.74, "ωB97M-V": 3.8}, {"member": "hfac", "note": "[Hf with 2 hfac] → [vacancy] + HfF₂(hfac)₂. By a learned potential, the surface with 2 hfac on its Hf atom and 2 F fewer is metastable by about 0.2 eV. Its own record lists a doubt.", "r²SCAN+rVV10": 3.44, "HSE06-D3(BJ)": 2.85, "rev-vdW-DF2": 2.32, "ωB97M-V": 3.54}]}, {"quantity": "the energy of the whole removal from this site, in eV", "methods_and_checks": ["A model of a step in thermal atomic layer etching. Materials and reagents are varied systematically, so this pair needn't be a known or workable etch. Each value is the energy of its equation's right side less the left, so a large positive one is a very unfavourable step. What isn't in square brackets is a gas. Each gas is the one written molecule, though some would condense or form dimers, as those of Al and Ga do strongly. Plane-wave PAW DFT, with no zero-point terms. Learned potentials proposed the structures, r²SCAN+rVV10 converged them, and any other method is a single point on those. RPBE has no dispersion term, so can put a state that dispersion binds, as it does a large adsorbed molecule, far too high. This sort missed our check against the temperatures at which chlorosilanes and TiCl₄ begin to etch fluoride powders, which tests only an order. Over 17 cases, the energy of an atom's whole removal from one flat face in r²SCAN+rVV10 put 28 of 38 like pairs (74%) in the measured order, where the mark was 75% and chance gives 50%. Those cases rest on seven slabs, and no other ligand or sort of surface was tested. With two or more ligands on the atom, one search alone can miss a far lower form. "], "members": [{"member": "Br", "note": "[surface] + 2 HBr → [vacancy] + HfF₂Br₂ + 2 HF. Its own record lists a doubt.", "r²SCAN+rVV10": 3.36, "HSE06-D3(BJ)": 2.94, "rev-vdW-DF2": 2.67, "RPBE": 1.16, "ωB97M-V": 3.42}, {"member": "CH₃", "note": "[surface] + 2 CH₄ → [vacancy] + HfF₂(CH₃)₂ + 2 HF. Its own record lists a doubt.", "r²SCAN+rVV10": 7.7, "HSE06-D3(BJ)": 7.17, "rev-vdW-DF2": 6.8, "RPBE": 5.26, "ωB97M-V": 7.61}, {"member": "Cl", "note": "[surface] + 2 HCl → [vacancy] + HfF₂Cl₂ + 2 HF. Its own record lists a doubt.", "r²SCAN+rVV10": 3.36, "HSE06-D3(BJ)": 2.97, "rev-vdW-DF2": 2.65, "RPBE": 1.14, "ωB97M-V": 3.42}, {"member": "C₂H₅", "note": "[surface] + 2 C₂H₆ → [vacancy] + HfF₂(C₂H₅)₂ + 2 HF. Its own record lists a doubt.", "r²SCAN+rVV10": 7.85, "HSE06-D3(BJ)": 7.35, "rev-vdW-DF2": 6.94, "RPBE": 5.54, "ωB97M-V": 7.8}, {"member": "H", "note": "[surface] + 2 H₂ → [vacancy] + HfH₂F₂ + 2 HF. Its own record lists a doubt.", "r²SCAN+rVV10": 7.5, "HSE06-D3(BJ)": 6.83, "rev-vdW-DF2": 6.6, "RPBE": 4.88, "ωB97M-V": 7.25}, {"member": "HCOO", "note": "[surface] + 2 HCOOH → [vacancy] + HfF₂(HCOO)₂ + 2 HF. Its own record lists a doubt.", "r²SCAN+rVV10": 3.28, "HSE06-D3(BJ)": 3.06, "rev-vdW-DF2": 2.67, "RPBE": 1.5, "ωB97M-V": 3.27}, {"member": "I", "note": "[surface] + 2 HI → [vacancy] + HfF₂I₂ + 2 HF. Its own record lists a doubt.", "r²SCAN+rVV10": 3.64, "HSE06-D3(BJ)": 3.17, "rev-vdW-DF2": 2.95, "RPBE": 1.43, "ωB97M-V": 3.71}, {"member": "Me₂amd", "note": "[surface] + 2 H(Me₂amd) → [vacancy] + HfF₂(Me₂amd)₂ + 2 HF. Its own record lists a doubt.", "r²SCAN+rVV10": 3.64, "HSE06-D3(BJ)": 3.25, "rev-vdW-DF2": 2.94, "RPBE": 1.93, "ωB97M-V": 3.58}, {"member": "NMe₂", "note": "[surface] + 2 HNMe₂ → [vacancy] + HfF₂(NMe₂)₂ + 2 HF. Its own record lists a doubt.", "r²SCAN+rVV10": 5.25, "HSE06-D3(BJ)": 4.86, "rev-vdW-DF2": 4.39, "RPBE": 3.15, "ωB97M-V": 5.3}, {"member": "OCH₃", "note": "[surface] + 2 CH₃OH → [vacancy] + HfF₂(OCH₃)₂ + 2 HF. Its own record lists a doubt.", "r²SCAN+rVV10": 3.8, "HSE06-D3(BJ)": 3.44, "rev-vdW-DF2": 2.98, "RPBE": 1.62, "ωB97M-V": 3.8}, {"member": "acac", "note": "[surface] + 2 Hacac → [vacancy] + HfF₂(acac)₂ + 2 HF. Its own record lists a doubt.", "r²SCAN+rVV10": 2.42, "HSE06-D3(BJ)": 2.17, "rev-vdW-DF2": 1.88, "ωB97M-V": 2.3}, {"member": "hfac", "note": "[surface] + 2 Hhfac → [vacancy] + HfF₂(hfac)₂ + 2 HF. Its own record lists a doubt.", "r²SCAN+rVV10": 2.47, "HSE06-D3(BJ)": 2.28, "rev-vdW-DF2": 1.93, "RPBE": 1.04, "ωB97M-V": 2.42}]}]}